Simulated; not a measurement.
{"formula": "FePt6Sn", "space_group": "P4/mmm", "property": "magnetic moments under pressure", "method": {"name": "r²SCAN, from cells of slightly less and more volume with the shape and atoms relaxed, at 0 K", "program": "dft", "known_error": "In our tests of r²SCAN on three strongly magnetic metals, the net moment's fall with pressure was within 12% of the measured one in two of them, but three times too small in YFe₂, and in 29 crystals whose d ln m/d ln V was 1 or more, another meta-GGA found no magnetic order in half, and typically differed by a factor of two in the rest."}, "notes": ["The values leave out spin–orbit coupling.", "The remaining notes are on the crystal's structure and ground state.", "r²SCAN puts the magnetic metals Cr, Fe and Co too low in energy beside many of their compounds, so one that has been made can seem unstable, most of all where that element is among its competing phases.", "r²SCAN can give a metal moments that are too large, or that the real one lacks, and can choose the wrong order."], "structure": {"cell": {"a": 3.948, "c": 7.952}, "sites": [["Fe", "1a", 0, 0, 0], ["Pt", "1c", 0.5, 0.5, 0], ["Pt", "1d", 0.5, 0.5, 0.5], ["Pt", "4i", 0, 0.5, 0.2387], ["Sn", "1b", 0, 0, 0.5]], "relaxed_in": "r²SCAN", "starting_structure": "a calculated one from the Alexandria database"}, "values": {"log_moment_slope_with_log_volume": 0.25, "hydrostatic_bulk_modulus_GPa": 233}, "ground_state": {"method": "r²SCAN", "program": "dft", "energy_above_hull_meV_per_atom": 8, "magnetic_order": "antiferromagnetic"}, "notes_on_the_results": {"notes": ["With 2% less and more volume (steps of 0.02 in ln V), and the shape and atoms relaxed, in the same magnetic order, the pressure changes by +4.90 and −4.40 GPa, which is a bulk modulus of 233 GPa. Each 1% of volume changes a by 0.32% and c by 0.36%.", "The integral of the spin density's size, which is 0.53 μB per atom, changes by −0.51% when squeezed and by +0.49% when stretched, so d ln m/d ln V is 0.25."]}, "run_times": {"this_property": ["r²SCAN relaxation in a fixed cell, 6 runs (16 atoms, 350 k-points, spin-polarised): from 31 s (1 step) to 58 s (3 steps) on 16 vCPUs (AMD EPYC), summing to 4.6 min."]}}